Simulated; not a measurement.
{"formula": "SnNbF6", "space_group": "C2/m", "property": "electric field gradients and quadrupole couplings", "method": {"name": "r²SCAN", "program": "dft", "known_error": "In our tests on 74 crystals, none a known magnet or with a U, 83 quadrupole couplings lay typically 10% from the measured ones, but small ones can be far off, and in four salts with nearly degenerate d orbitals Fe's Mössbauer splittings were mostly 1.6 to 3 times too large."}, "notes": ["The gradients are for atoms at rest. Vzz is the tensor's principal value of largest size. A coupling is the size of eQVzz/h, for the isotope's tabulated quadrupole moment Q (Stone, IAEA, INDC(NDS)-0833, 2021). A site's number counts its element's sites in the structure's order.", "Spin–orbit coupling is left out, which can move the gradients at and beside Sn. In our tests it moved some heavy elements' by next to nothing, and Bi's in Bi₂Se₃ by over half.", "The gradients are those of the magnetic state, whose order, uneven filling of the orbitals or slight distortion can give a site a gradient or an asymmetry that the structure's symmetry forbids. Where it makes a site's atoms differ, the largest is given. An NQR line leaves out the hyperfine field of that order, which would split it.", "The remaining notes are on the crystal's structure and ground state.", "r²SCAN can choose the wrong magnetic order, or give one to a crystal that really has none."], "caution": "Some of these results are doubtful; see the notes after them.", "values": {"sites": {"Sn": {"Vzz_1e21_V_per_m2": 2.45, "asymmetry": 0.89}, "Nb": {"Vzz_1e21_V_per_m2": -12.5, "asymmetry": 0.49, "Vzz_axis": "at 59° to its shortest bond (to F)", "isotope": "93Nb", "quadrupole_coupling_size_MHz": 96.6, "highest_NQR_line_MHz": 15.8}, "F1": {"Vzz_1e21_V_per_m2": 6.63, "asymmetry": 0.2}, "F2": {"Vzz_1e21_V_per_m2": 7.1, "asymmetry": 0.34}}}, "structure": {"cell": {"a": 9.498, "b": 6.351, "c": 5.717, "beta": 120}, "sites": [["Sn", "2a", 0, 0, 0], ["Nb", "2d", 0, 0.5, 0.5], ["F", "4i", 0.2653, 0, 0.3929], ["F", "8j", 0.0587, 0.2723, 0.7701]], "relaxed_in": "r²SCAN", "starting_structure": "a calculated one from the Alexandria database"}, "ground_state": {"method": "r²SCAN", "program": "dft", "energy_above_hull_meV_per_atom": 100, "magnetic_order": "ferromagnetic", "kind_of_order_is_decided_in_this_method": false}, "notes_on_the_results": {"notes": ["By Löwdin's projections, Nb's d orbitals hold 2.87 electrons, and dxy + dx²−y² − (dxz + dyz)/2 − dz² is −0.63, with z along the axis of Vzz. These counts move charge from anions to cations, so they compare only between sites with like neighbours, and to about 0.03 electron. A positive imbalance makes Vzz more positive, but uneven p orbitals, which aren't counted, often outweigh it.", "Where the asymmetry is near 1, Vzz's sign and axis say little.", "The remaining notes are on the crystal's structure and ground state.", "The magnetic order is undecided, since the lowest states are too close to rank with confidence.", "The gap depends on the order: in r²SCAN and on the same k-points, another state, with opposed spins and no net moment, has a gap that is 0.16 eV wider.", "Without a U, the gap in r²SCAN of a compound with moments on an open d shell can be several times too narrow."]}, "run_times": {"this_property": ["r²SCAN single point with electric field gradients (8 atoms, 294 k-points, spin-polarised): 11 s on 16 vCPUs (AMD EPYC).", "r²SCAN single point (8 atoms, 294 k-points, spin-polarised): 19 s on 16 vCPUs (AMD EPYC).", "Together these used 8.0 vCPU-minutes."]}}